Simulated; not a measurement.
{"formula": "Hf3N4", "space_group": "I-43d", "property": "point defect", "of": {"defect": "Si on N's site"}, "method": {"name": "r²SCAN supercell at one k-point, searched from several starting structures in PBEsol, corrected for its size, and set against HSE06's band edges", "program": "VASP 6.6.1, with our DFT code for the band edges and the permittivity, and pydefect 0.10.1 for the correction", "known_error": "Twenty-four acceptors' levels were 0.26 eV from measured ones on average, and mostly too deep; formation energies were 0.5 eV off for Schottky and Frenkel pairs, nearly all in halides, and a like calculation of neutral oxygen vacancies was 0.8 eV off."}, "notes": ["Only the nearest neighbours are listed, so longer bonds may be left out.", "The remaining notes are on the crystal's structure and ground state.", "The measured crystal that matches it was made under high pressure, and may be only metastable at normal pressure.", "A real form can lie above another if it is made at high pressure or temperature. DFT can also misrank two forms, as r²SCAN puts rutile above anatase, and hcp Co above bcc.", "The gap in r²SCAN is typically 20 to 30% too narrow, by our tests.", "With spin–orbit coupling a gap in r²SCAN is usually too narrow, so it needn't be nearer the real one than the gap without."], "caution": "Some of these results are doubtful; see the notes after them.", "structure": {"cell": {"a": 6.708}, "sites": [["Hf", "12a", 0.375, 0, 0.25], ["N", "16c", 0.0649, 0.0649, 0.0649]], "relaxed_in": "r²SCAN", "starting_structure": "a measured one from the Crystallography Open Database"}, "values": {"host_band_gap_eV": 1.95, "stable_charges": [3, 1, -1], "transition_levels": [{"charges": "+3/+1", "above_valence_band_eV": 1.0, "below_conduction_band_eV": 0.94}, {"charges": "+1/-1", "above_valence_band_eV": 1.37, "below_conduction_band_eV": 0.58}], "formation_energy_with_fermi_level_at_valence_band_top_eV": {"+3": 7.14, "+2": 8.46, "+1": 9.15, "0": 10.72, "-1": 11.89}, "formation_energy_with_fermi_level_in_mid_gap_eV": 10.07, "growth_for_these_energies": {"chemical_potentials_from_elements_at_0_K_eV": {"Si": -2.99, "N": 0.0}, "in_equilibrium_with": ["solid Hf₄N₅ from Alexandria", "solid Si₃N₄ from the Materials Project"]}, "capture_of_a_carrier": {"charge_before": -1, "captures": "hole", "zero_phonon_line_eV": 1.17, "relaxation_energy_eV": 0.38, "mean_phonon_energy_meV": 45, "huang_rhys_factor": 8.5, "classical_barrier_to_nonradiative_capture_eV": 0.4, "emission_peak_if_radiative_eV": 0.78, "emission_width_at_300_K_eV": 0.37}}, "ground_state": {"method": "r²SCAN", "program": "our DFT code", "energy_above_hull_meV_per_atom": 87, "magnetic_order": "none"}, "notes_on_the_results": {"notes": ["Charges from +3 to −1 were calculated, in a supercell of 56 atoms whose images lie 9.5 Å apart. There, at one mean-value k-point, away from Γ, VASP relaxed 13 defect structures with PBEsol, and then, with r²SCAN, the best at each charge that the defect held. A relaxation stops, often at its first step in the second functional, once it is predicted to gain under 4 meV more in the first or 8 meV in the second, and that gain is counted. One that runs out of steps may have up to 50 meV left. The size correction (after Kumagai and Oba) uses a static permittivity of 41.", "Aligned by the mean electrostatic potential, HSE06's valence-band top lies 0.41 eV below r²SCAN's, and its conduction-band bottom 0.18 eV above r²SCAN's, whose gap is 1.36 eV with the supercell's settings. These values leave out spin–orbit coupling, which narrows the ground state's gap by 0.11 eV. Unless it is said below, a deep level stays put while those edges move, so its depth changes by that edge's shift.", "The level (+3/+1) takes more than one electron at once (negative U), and there the charge +2 lies 0.31 eV higher. The level (+1/−1) takes more than one electron at once (negative U), and there the charge 0 lies 0.20 eV higher.", "At a charge of −1, it has 6 Hf at 2.43 to 2.49 Å and 4 N at 2.61 to 2.86 Å, where N had 6 Hf at 2.19 to 2.46 Å and 4 N at 2.63 to 2.90 Å. At a charge of +1, it has 3 N at 1.87 to 2.81 Å and 3 Hf at 2.45 to 2.61 Å, where N had 6 Hf at 2.19 to 2.46 Å and 3 N at 2.63 Å (of which 3 Hf are now 2.40 to 2.58 Å away), and lies 0.4 Å off the site. At a charge of +3, it has 2 N at 1.83 Å and 3 Hf at 2.50 to 2.57 Å, where N had 6 Hf at 2.19 to 2.46 Å and 3 N at 2.63 Å (of which 3 Hf are now 2.46 to 2.62 Å away and 1 N is now 2.87 Å away), and lies 0.4 Å off the site, and 2 N atoms have moved 0.5 to 0.7 Å towards the defect's site.", "By these energies the crystal can't form from N₂ at 1000 K and 1 bar (−1.03 eV for N), so the growth that needs the least of that gas is taken, whether or not it is the best.", "At a charge of −1 the defect can capture a hole from the valence-band top, which frees 1.17 eV. The atoms then move, by 3.1 amu^½ Å in mass-weighted distance, and give 0.38 eV to phonons, so the emission peaks at 0.78 eV. Of that relaxation, 0.16 eV is the correction for the cell's size, mostly for the ions' polarisation beyond it. The motion and its forces are only those within the cell. By the forces that set off that motion, the phonons' mean energy is 45 meV, and so the Huang–Rhys factor is 8.5. That makes the band 0.31 eV wide at half its height in the cold, and 0.37 eV at 300 K. The two states' parabolas cross 0.40 eV up, which is the classical barrier to capture without light. Any error in HSE06's gap passes into these energies. This capture is at the level (0/−1), 1.17 eV above the valence-band top and 0.78 eV below the conduction-band bottom. That isn't among the levels above, since the state at a charge of 0 misses being stable by 0.20 eV where it comes nearest. In that state, with one unpaired electron and 49% of the atoms' spin on two Hf, one Si and one N, it has 3 N at 2.19 to 2.72 Å and 6 Hf at 2.41 to 2.56 Å, where N had 6 Hf at 2.19 to 2.46 Å and 3 N at 2.63 Å, and lies 0.3 Å off the site. Stiff modes rule the phonons' mean energy, so the Huang–Rhys factor is a lower bound. In our tests in GaN, this method's emission peaks were 0.15 to 0.9 eV too low.", "Not every starting structure settled in the search for a distortion that traps an electron at a charge of +1, so a lower state at a charge of 0 may have been missed.", "The remaining notes are on the crystal's structure and ground state.", "The crystal lies 87 meV per atom above another structure of this formula, one from OQMD in space group C2/m."]}, "run_times": {"this_property": ["Our DFT code, HSE06 single point with band energies (14 atoms, 5×5×5 k-mesh, bands at 1 k-point): 54 s on 16 vCPUs (AMD EPYC).", "Our DFT code, r²SCAN single point with band energies (14 atoms, 5×5×5 k-mesh, bands at 4 k-points): 10 s on 4 vCPUs (AMD EPYC).", "Our DFT code, r²SCAN DFPT Γ-point phonons, permittivity and Born charges with their ground state (14 atoms, 6×6×6 k-mesh, further k-points of its own for the field's response): 65 s on 16 vCPUs (AMD EPYC).", "pydefect, finite-size charge corrections, 15 runs: 2 to 4 s each on 4 vCPUs (AMD EPYC), summing to 38 s.", "Its runs, timed or not, include those on the perfect crystal, and any on an element, but not those behind its hull of competing phases."]}}